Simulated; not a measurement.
{"formula": "CrAl2", "space_group": "Pnma", "property": "magnetic ordering temperature, exchange couplings and magnons", "method": {"name": "r²SCAN linear response, with a classical Monte Carlo", "program": "The DFT code and UppASD 6.0.2"}, "notes": ["These values belong to the calculated collinear order, which may well not be the real one, and another order would have others.", "The spins are turned slightly, with all the electrons free to relax, and the energy is mapped on E = −Σ J e·e over pairs of unit vectors, so a positive J favours parallel spins.", "The Curie–Weiss temperature is much rougher than an ordering temperature, and can have the wrong sign where couplings compete.", "A coupling's neighbours are the number of such pairs that an atom of its first site has, on average.", "The remaining notes are on the crystal's structure and ground state.", "r²SCAN puts the magnetic metals Cr, Fe and Co too low in energy beside many of their compounds, so one that has been made can seem unstable, most of all where that element is among its competing phases.", "r²SCAN can give a metal moments that are too large, or that the real one lacks, and can choose the wrong order.", "r²SCAN's large moments on Cr made several metals' volumes over 5% too large in our tests."], "caution": "Some of these results are doubtful; see the notes after them.", "structure": {"cell": {"a": 5.493, "b": 3.855, "c": 8.367}, "sites": [["Cr", "4c", 0.1218, 0.25, 0.0942], ["Al", "4c", 0.1276, 0.25, 0.7577], ["Al", "4c", 0.1281, 0.25, 0.4228]], "relaxed_in": "r²SCAN", "starting_structure": "a calculated one from the Alexandria database"}, "values": {"neel_temperature_K": 813, "mean_field_temperature_K": 1030, "curie_weiss_temperature_K": -70, "model_keeps_the_order": true, "magnon_bandwidth_meV": 282, "fastest_magnon_speed_km_per_s": 52, "mean_spins_with_what_they_induce_μB": {"Cr": 2.95}, "chief_couplings": [{"pair": "Cr–Cr", "distance_Å": 2.83, "neighbours": 2, "spins": "opposed", "J_meV": -19.8}, {"pair": "Cr–Cr", "distance_Å": 3.79, "neighbours": 2, "spins": "parallel", "J_meV": 28.7}, {"pair": "Cr–Cr", "distance_Å": 3.85, "neighbours": 2, "spins": "parallel", "J_meV": 30.1}, {"pair": "Cr–Cr", "distance_Å": 4.84, "neighbours": 2, "spins": "opposed", "J_meV": -30.5}, {"pair": "Cr–Cr", "distance_Å": 5.4, "neighbours": 4, "spins": "parallel", "J_meV": 7.6}, {"pair": "Cr–Cr", "distance_Å": 7.18, "neighbours": 2, "spins": "opposed", "J_meV": -8.9}, {"pair": "Cr–Cr", "distance_Å": 7.27, "neighbours": 2, "spins": "opposed", "J_meV": -8.9}, {"pair": "Cr–Cr", "distance_Å": 7.27, "neighbours": 4, "spins": "opposed", "J_meV": -5.3}]}, "ground_state": {"method": "r²SCAN", "program": "dft", "energy_above_hull_meV_per_atom": 64, "magnetic_order": "antiferromagnetic"}, "notes_on_the_results": {"notes": ["In this calculation it is a metal.", "All of one atom's couplings add up to: Cr +266 meV. In such a sum each counts as positive where it favours this order. The model fades them out between 12 and 24 Å, and each sum is of the faded ones, though the chief couplings are given whole. In the model, parallel spins lie 142 meV per spin above this order, with the structure held.", "In the model this order is stable against every small turn, so no spiral, canting or other order lies lower.", "Couplings that oppose this order cancel 39% of those that favour it. The Monte Carlo's figure is sensitive to errors in that share.", "The magnons are from linear spin-wave theory without anisotropy. The long waves' speed in the slowest direction couldn't be settled. The higher magnons would be broadened by the electrons' spin flips.", "The response is on a k-mesh of 650 points, with a smearing of 0.1 eV.", "A metal's distant couplings converge slowly. In our test on 142 metals of up to 16 atoms, by the force theorem, a k-mesh 1.5 times as fine, with the couplings faded out by 36 Å, changed the mean-field temperature by a median 1%. It changed those stiffnesses and magnon speeds that we would give as values by a median 3%, and one in ten by over 14%, and it reversed the order's stability against small turns in 9 of the metals."]}, "run_times": {"this_property": ["r²SCAN single point (12 atoms, 96 k-points, spin-polarised, light settings): 9 s on 4 vCPUs (AMD EPYC).", "r²SCAN single point with exchange couplings (12 atoms, 650 k-points, spin-polarised): 9.0 min on 16 vCPUs (Intel Xeon).", "UppASD, classical Heisenberg Monte Carlo temperature scan with the model's ground state and spin waves (4 spins and 2,640 couplings per cell, supercells of some thousands of spins): 6.5 min on 4 vCPUs (Intel Xeon).", "Together these used 2.9 vCPU-hours."]}}